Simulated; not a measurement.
{"formula": "HfTiCAs", "space_group": "P6_3mc", "property": "Bader charges", "method": {"name": "r²SCAN, with Bader's analysis of the density", "program": "our DFT code", "known_error": "In our tests on over 100 crystals, our DFT code's and VASP's mean charges of an element differed by 0.01 e in the median, and by about 0.3 e at most, in perchlorates, where our DFT code's match a calculation with all the electrons."}, "notes": ["A Bader charge is not an oxidation state: in a salt it's usually smaller, and in an alloy it also counts how the atoms share the space.", "Our own script averages the atoms' charges, and gives any maximum of the density on a bond between two like atoms of a non-metal or metalloid to those atoms.", "Electrons between the atoms, as in an electride, count as an atom's unless the density has a maximum there.", "The values leave out spin–orbit coupling."], "structure": {"cell": {"a": 3.346, "c": 12.043}, "sites": [["Hf", "2b", "1/3", "2/3", 0], ["Ti", "2b", "1/3", "2/3", 0.3031], ["C", "2a", 0, 0, 0.3978], ["As", "2b", "1/3", "2/3", 0.6593]], "relaxed_in": "r²SCAN", "starting_structure": "a calculated one from the Open Quantum Materials Database"}, "values": {"mean_charges_e": {"Hf": 1.83, "Ti": 1.61, "C": -2.11, "As": -1.34}, "mean_basin_volumes_Å3": {"Hf": 12.3, "Ti": 9.2, "C": 14.6, "As": 22.2}}, "ground_state": {"method": "r²SCAN", "program": "our DFT code", "energy_above_hull_meV_per_atom": 44, "magnetic_order": "none"}, "run_times": {"this_property": ["Our DFT code, r²SCAN single point with Bader charges (8 atoms, 900 k-points): 35 s on 4 vCPUs (AMD EPYC)."]}}